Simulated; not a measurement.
{"formula": "Mg3Ni20B6", "space_group": "Fm-3m", "property": "optical response and colour of a metal", "method": {"name": "r²SCAN", "program": "dft", "known_error": "In our tests on 21 metals, its reflectance near 633 nm missed the measured one by 4 percentage points in the median, but by 19 to 28 in copper, TiN and AuAl₂, and in an earlier test by 38 in VN."}, "notes": ["The spectrum is that of independent particles, without local fields or spin–orbit coupling. The free electrons' damping isn't calculated, but taken as 0.1 eV. The transitions between bands are smeared by 0.1 eV, and their lifetimes, which would smooth peaks and dips, are left out.", "A reflectance is a flat surface's at normal incidence, and the colour is that of its mirror reflection in daylight. They and ε are means over polarisations. The film is free-standing and has that mean ε, and the sunlight is AM1.5G. The sphere is far smaller than the wavelength, and a value for a range is a mean over photon energy. The dip is the lowest clear local minimum from 390 to 750 nm, and its place is only rough.", "The lowest plasmon is taken as the first energy at which ε₁ rises through zero with an ε₂ under 2, or under 5 if that zero is sharp. The strongest peak of energy loss can lie far higher. Over 8 eV ε₁ often grazes zero, so the plasmon can be many eV wide, and another zero could have counted. Its energy hasn't been tested against measurement."], "structure": {"cell": {"a": 10.465}, "sites": [["Mg", "4a", 0, 0, 0], ["Mg", "8c", 0.25, 0.25, 0.25], ["Ni", "32f", 0.3854, 0.3854, 0.3854], ["Ni", "48h", 0, 0.1703, 0.1703], ["B", "24e", 0.2708, 0, 0]], "relaxed_in": "r²SCAN", "starting_structure": "a measured one from the Crystallography Open Database"}, "values": {"unscreened_plasma_energy_of_free_electrons_eV": 2.11, "lowest_plasmon_eV": 12.76, "interband_onset_eV": null, "reflectance_percent": {"450 nm": 45, "550 nm": 57, "633 nm": 63, "650 nm": 64}, "permittivity_at_633_nm": {"ε1": -8.4, "ε2": 17}, "dip_in_reflectance": {"wavelength_nm": 400, "reflectance_percent": 45}, "interband_ε2": {"0.5 eV": 93, "0.75 eV": 99, "1 eV": 51, "1.25 eV": 34, "1.5 eV": 31, "2 eV": 17, "3 eV": 12, "5 eV": 6.7}, "plasmonic_quality_−ε1/ε2_at_633_nm": 0.48, "colour_CIELAB": {"L*": 80, "a*": 0, "b*": 11, "C*": 11}, "sunlight_absorbed_by_an_opaque_piece_percent": 37, "daylight_through_a_10_nm_film_percent": 29, "absorption_of_a_small_sphere_in_water_um2_per_um3": {"400 to 700 nm": 19, "700 to 1350 nm": 4.2}, "mean_interband_ε2_from_800_to_2500_nm": 61}, "ground_state": {"method": "r²SCAN", "program": "dft", "energy_above_hull_meV_per_atom": 0, "magnetic_order": "none"}, "notes_on_the_results": {"notes": ["The mean ε₁ first rises through zero at 4.86 eV, but with an ε₂ of 6.1 that is too damped to count as a plasmon. The lowest zero that is sharp, or has little loss, is the plasmon at 12.76 eV.", "Up to 8 eV, the mean ε₂ of the transitions between bands has a local peak of 7.3 at 5.2 eV. It is already over 1 at 0.3 eV, the lowest energy that is looked at, so no onset is given. A clear window, in which it stays under 1 just above the plasmon, is looked for only where the plasmon lies under 5 eV.", "Between 0.5 and 5 eV, a small sphere of it in water absorbs with its most prominent peak at 4.64 eV, where its cross-section for each volume is 73 μm² per μm³ and ε is −1.3 + 6.0i. The sphere's plasmon needs ε₁ near −3.5 and a small ε₂."]}, "run_times": {"this_property": ["r²SCAN single point with independent-particle optics (29 atoms, 6×6×6 k-mesh, 197 empty bands): 13 min on 16 vCPUs (AMD EPYC)."]}}